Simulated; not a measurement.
{"material": "amorphous Ag₂₁Sb₇S₇₂", "nominal_atomic_percent": {"Ag": 21.0, "S": 72.0, "Sb": 7.0}, "how_its_cells_were_made": "The learned potential PET-MAD-S 1.6 cooled 6 melts of about 100 atoms (starting temperature 800 to 1000 K) at 9.2 to 11 K/ps, under 1 GPa and with its pressure corrected to DFT's, to 45% of their starting temperature, and then to 300 K in a few ps. VASP, in r²SCAN+rVV10 without spin, then relaxed each glass's atoms and volume at 0 K. The melts were cooled under a load, which was chosen to bring six trial glasses near their measured densities. So fast a quench leaves more disorder than a real glass has, and the composition may really crystallise or unmix.", "cells": 6, "density": {"method": "The volume that VASP's r²SCAN+rVV10 gave after the learned potential's quench.", "known_error": "It was about 4% under the measured density in 32 chalcogenide glasses and films.", "g_per_cm3": 3.94}, "thermal_conductivity": {"method": "Calculated by the harmonic theory of Allen and Feldman, in r²SCAN+rVV10 without spin, by our plane-wave PAW DFT code. That relaxed each cell's atoms again at its volume, to 0.003 eV/Å, and found its force constants by perturbation theory, at 420 eV and Γ. They were interpolated to 4×4×4 wavevectors. The long-ranged forces of the Born charges are left out in every cell, where the filled and empty levels at that k-point, which may be a defect's, lie within 0.5 eV, and the levels there are smeared by 0.05 eV. A mode's diffusivity sums its couplings to the others by the heat flux, and we gave that sum's delta function a Gaussian's standard deviation of 0.49 to 0.52 meV, which is four spacings of the lower half of the modes. The modes have Bose–Einstein statistics, and the structure is frozen at every temperature. Anharmonicity, the long free paths of sound waves, any electrons' heat and a film's interfaces are left out.", "known_error": "It usually reads low, and it failed its check on changes. For about 35 chalcogenide glasses and films at room temperature, it gave a median of about 0.75 of the measured value, and 0.6 to 1.15 for eight in ten. Most bulk selenides read about 0.7, as did Ge₂Sb₂Te₅, the best-measured film, while one laboratory's films and two Te-rich glasses mostly read high. It followed the changes among bulk Ge–Ga–Se glasses, but among like tellurides it did worse than assuming none. Other temperatures are unchecked, and many such glasses soften or crystallise below 600 K.", "numerical_tests": "In tests on about ten chalcogenide cells, another k-point moved the value at 300 K by up to 4%, and the recommended 500 eV by about 1% at most. Leaving out the Born charges' forces lowered it by 2 to 6%. VASP's force constants, with our own sum, gave 7% more in one cell. Twice the atoms moved GeSe₂'s by −1 ± 3%.", "cautions": ["Some of these results are doubtful; see the notes after them."], "at_300_k_w_per_m_k": 0.202, "its_standard_error_over_the_cells": 0.004, "by_cell_at_300_k_w_per_m_k": {"1": 0.184, "2": 0.207, "3": 0.214, "4": 0.201, "5": 0.202, "6": 0.206}, "thermal_diffusivity_at_300_k_mm2_per_s": 0.123, "by_temperature_w_per_m_k": {"100 K": 0.173, "150 K": 0.189, "200 K": 0.196, "250 K": 0.2, "300 K": 0.202, "400 K": 0.205, "500 K": 0.206, "600 K": 0.206}, "notes_on_the_results": {"cautions": ["In cell 5, some interpolated modes away from Γ are imaginary, and are left out."]}}, "minimum_thermal_conductivity": {"method": "Cahill and Pohl's formula, for comparison, with the speeds of sound from Voigt's averages of VASP's r²SCAN+rVV10 elastic constants. For those a learned potential proposed how the ions follow a strain.", "known_error": "It reads high. For about 35 chalcogenides, the value at 300 K was a median 1.3 times the measured one, and 1.1 to 2.1 for eight in ten. Such cells' Young's moduli average about 14% under the measured ones, so the speeds are probably a little low.", "longitudinal_and_transverse_speeds_km_per_s": [3.03, 1.52], "at_300_k_w_per_m_k": 0.41, "at_high_temperature_w_per_m_k": 0.42}, "thermodynamics": {"method": "Our harmonic sums over the same r²SCAN+rVV10 modes of our DFT code, at constant volume.", "known_error": "They weren't checked against measurements. They leave out anharmonicity, expansion, the glass transition and the configurational entropy.", "heat_capacity_j_per_g_k": {"100 K": 0.277, "150 K": 0.342, "200 K": 0.38, "250 K": 0.403, "300 K": 0.418, "400 K": 0.434, "500 K": 0.443, "600 K": 0.448}, "vibrational_entropy_at_300_k_j_per_k_and_mole_of_atoms": 36.5, "zero_point_energy_mev_per_atom": 35.3}, "vibrations": {"method": "Our sums over the same harmonic r²SCAN+rVV10 modes and Allen–Feldman diffusivities of our DFT code, with the cells pooled. A participation ratio is 1 where all atoms share a mode's energy equally.", "known_error": "They weren't checked against measurements. In four cells of various glasses, VASP's wavenumbers agreed within about 5 cm⁻¹ (root mean square). So small a cell describes the lowest band poorly, and overstates a localised mode's participation ratio.", "columns": ["per cent of the modes", "their mean diffusivity in mm²/s", "per cent of the conductivity at 300 K", "their mean participation ratio at Γ"], "by_wavenumber_per_cm": {"0 to 50": [14.4, 0.268, 34.5, 0.23], "50 to 100": [20.2, 0.18, 32.2, 0.36], "100 to 150": [14.6, 0.125, 15.8, 0.34], "150 to 200": [11.3, 0.084, 7.9, 0.23], "200 to 250": [10.6, 0.065, 5.6, 0.18], "250 to 300": [10.1, 0.039, 3.0, 0.13], "300 to 350": [4.0, 0.013, 0.4, 0.05], "350 to 400": [2.3, 0.003, 0.0, 0.04], "400 to 450": [3.3, 0.004, 0.1, 0.04], "450 to 500": [6.1, 0.008, 0.3, 0.05], "500 to 550": [2.7, 0.005, 0.1, 0.04], "550 to 600": [0.4, 0.001, 0.0, 0.02]}}, "run_times": ["r²SCAN+rVV10 relaxation, perturbation theory and Allen–Feldman sums in our DFT code, 6 runs (100 atoms): 683 to 768 s each on 16 vCPUs (AMD EPYC)."]}